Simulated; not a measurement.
{"series": "Added H atoms in amorphous In–Ga oxide (In:Ga = 1:2)", "what_changes": "the site", "about": "These values are gathered from the members' own records, and the series may have further members that aren't given here. A pair of members is compared in the methods that have both. The methods disagree on it if two put it in opposite orders, each by more than any stated margin, and it's otherwise too close to tell if one is within that margin. Signs are counted likewise. A percentage is null where the mean size is within the margin. Agreement between methods doesn't show that they're right.", "quantities": [{"quantity": "the level (+1/−1) from the conduction edge, in eV"}, {"quantity": "the level (+1/−1) from the conduction edge once each charge has made the most downhill of its lowest few hops, if any, in eV"}, {"quantity": "the formation energy at charge +1, in eV"}, {"quantity": "the formation energy at charge −1, in eV"}, {"quantity": "the level (+1/−1) from the conduction edge with H⁻ alone at −1, in eV"}, {"quantity": "the formation energy at charge −1 with H⁻ alone, in eV"}, {"quantity": "the energy at charge −1 of the hydroxyl beside trapped electrons, over H⁻'s, in eV", "methods_and_checks": ["Plane-wave PAW DFT, in periodic amorphous cells of about 72 metal atoms that a learned potential quenched and r²SCAN relaxed. r²SCAN found the structures, and the hybrids are single points there. DD-PBE0 has 1/ε∞ of exact exchange, and HISS is a double range-separated hybrid. \"HSE06, relaxed\" is no single point, but has each structure converged again in HSE06. At each charge DFT relaxed starting structures about the site, and for a full shell that stayed there a learned potential proposed more. The lowest form at the site was taken, which needn't be the lowest in the cell. Where hops were searched, it then settled, step by step, into any lower minimum that it reaches with its electrons kept, either over less than 0.2 eV or, if that minimum is no hop away, by a way no higher than its lowest hop. Values are for the settled form unless they say otherwise. H was searched throughout one sphere, of radius 3.5 Å about an O, so its forms lie at different places. At +1 it's a hydroxyl. At −1 it was searched as H⁻ on metal, and separately as a hydroxyl beside two electrons that metals trap within 4.2 Å of the H, and a level takes the lower of those in each method unless it says otherwise. That second search mostly began by drawing two metals together as the O between them made way. It had no learned potential, hops or settling, so how fast its form arises is unknown, and charge 0 wasn't started from it. A formation energy has the Fermi level at the conduction edge, counts O from ½O₂ and H from ½H₂ at rest, and has Kumagai and Oba's correction for a charge's images. A level (q/q′) is the Fermi level at which those charges tie. Levels are counted from the same method's conduction edge in the perfect cell, with its atoms at rest, so a negative one is in the gap and a positive one in the band. A site that has no such form, as one that traps nothing, has no value. From each method's conduction edge, 29 levels lay on average 0.57 eV higher in r²SCAN than in the RPA with G₀W₀'s edge, and 0.40 higher in HSE06 (19 and 14% of G₀W₀'s gap). DD-PBE0's and HISS's differed from the RPA's by 2 and 5% of it (root mean squares), though their gaps are 17% wider. In a larger sample r²SCAN's offset from the RPA was about 60% greater in Ga₂O₃ than in In-rich films, and HSE06's 35% (from seven and eight levels), so both probably understate a fall in levels with Ga. Shallow forms may ionise in a larger cell, and are commonest in films with little Ga. We found no measured thermodynamic level or formation energy of this defect in an amorphous film, so those and their trends with composition are unchecked. r²SCAN and HSE06 make H a shallow donor in crystalline ZnO, In₂O₃ and β-Ga₂O₃, as H or muonium is observed to be, while DD-PBE0 and HISS put its (+1/−1) level 0.3 eV under β-Ga₂O₃'s conduction edge. In dense amorphous InGaZnO₄ each method makes the lowest H⁺ stabler than the lowest H⁻ up to the conduction edge, in all eight cells, and in HSE06 no neutral atom was stable at any of 58 sites, as measured carriers and muons imply. A hydroxyl beside two trapped electrons, which was searched after that check, is stabler than the cell's lowest H⁺ at the edge in one of them in DD-PBE0 and HISS, and in none in r²SCAN or HSE06. With no bar set, H⁻'s filled level there (at the 50 or so sites where it stood out from the valence band) was on average 27% shallower in HSE06 than a measured state that grows with H but may be OH's, and 3 to 6% deeper in HISS and DD-PBE0. Five of hydrogen's harmonic wavenumbers in crystalline ZnO and In₂O₃ were 5.3% from measured ones in r²SCAN (root mean square, with the stretches' anharmonicity taken out), which just misses our bar of 5%. HSE06's gap of amorphous InGaZnO₄ is 21% under measured ones, and DD-PBE0's and HISS's are 8 to 9% over."], "members": [{"member": "cell 1, site 135", "r²SCAN": 0.09, "HSE06": -0.03, "DD-PBE0": -0.02, "HISS": 0.05, "HSE06, relaxed": -0.03}, {"member": "cell 1, site 140", "r²SCAN": -0.35, "HSE06, relaxed": -0.5}, {"member": "cell 1, site 152", "note": "Its defect led to a lower form of the cell.", "r²SCAN": -0.29, "HSE06": -0.31, "HISS": -0.1, "HSE06, relaxed": -0.29}, {"member": "cell 1, site 165", "r²SCAN": -1.56, "HSE06": -1.73, "DD-PBE0": -1.72, "HISS": -1.62, "HSE06, relaxed": -1.73}, {"member": "cell 2, site 131", "r²SCAN": -0.9, "HSE06": -1.0, "DD-PBE0": -0.96, "HISS": -0.91, "HSE06, relaxed": -1.01}, {"member": "cell 2, site 159", "note": "Its trapped form is shallow in r²SCAN.", "HSE06": -0.42, "DD-PBE0": -0.37, "HSE06, relaxed": -0.42}, {"member": "cell 2, site 164", "r²SCAN": -0.8, "HSE06": -0.92, "DD-PBE0": -0.91, "HISS": -0.89, "HSE06, relaxed": -0.89}, {"member": "cell 2, site 166", "note": "Its trapped form is shallow in r²SCAN.", "r²SCAN": -0.35, "HSE06": -0.47, "HISS": -0.35}, {"member": "cell 3, site 121", "r²SCAN": -0.17, "HSE06": -0.3, "DD-PBE0": -0.29, "HSE06, relaxed": -0.31}, {"member": "cell 3, site 164", "r²SCAN": 0.03, "HSE06": 0.01, "DD-PBE0": 0.07, "HISS": 0.37, "HSE06, relaxed": 0.0}, {"member": "cell 3, site 88", "r²SCAN": -0.09, "DD-PBE0": -0.22, "HISS": -0.15}, {"member": "cell 3, site 99", "HSE06": -0.29, "DD-PBE0": -0.25, "HISS": -0.05, "HSE06, relaxed": -0.29}, {"member": "cell 4, site 100", "r²SCAN": -0.3, "HSE06": -0.35, "HISS": -0.2, "HSE06, relaxed": -0.35}, {"member": "cell 4, site 116", "r²SCAN": -0.63, "DD-PBE0": -0.35, "HISS": -0.05}, {"member": "cell 4, site 120", "r²SCAN": -0.2, "HSE06": -0.3}, {"member": "cell 4, site 93", "r²SCAN": -0.62, "HSE06": -0.69, "DD-PBE0": -0.64, "HISS": -0.47, "HSE06, relaxed": -0.75}, {"member": "cell 5, site 73", "HSE06": -0.4, "DD-PBE0": -0.4, "HISS": -0.39, "HSE06, relaxed": -0.39}, {"member": "cell 5, site 80", "r²SCAN": 0.31, "HSE06": 0.07, "DD-PBE0": 0.09, "HISS": 0.17, "HSE06, relaxed": 0.06}, {"member": "cell 5, site 87", "r²SCAN": -0.3, "HSE06": -0.35, "DD-PBE0": -0.31, "HISS": -0.17, "HSE06, relaxed": -0.36}, {"member": "cell 5, site 92", "r²SCAN": 0.01, "HSE06": 0.02, "DD-PBE0": 0.07, "HSE06, relaxed": 0.04}, {"member": "cell 6, site 135", "r²SCAN": 0.31, "HISS": 0.18, "HSE06, relaxed": 0.17}, {"member": "cell 6, site 160", "r²SCAN": -0.25, "HSE06": -0.25, "DD-PBE0": -0.2, "HISS": -0.04, "HSE06, relaxed": -0.25}, {"member": "cell 6, site 169", "note": "Its trapped form is shallow in r²SCAN.", "HSE06": 0.03, "DD-PBE0": 0.09, "HISS": 0.3, "HSE06, relaxed": 0.02}, {"member": "cell 6, site 92", "DD-PBE0": -0.45, "HISS": -0.31}, {"member": "cell 7, site 105", "r²SCAN": -0.07, "HSE06": -0.31, "HSE06, relaxed": -0.31}, {"member": "cell 7, site 124", "note": "Its trapped form is shallow in r²SCAN.", "r²SCAN": -0.64, "HSE06": -0.61, "DD-PBE0": -0.54, "HSE06, relaxed": -0.62}, {"member": "cell 7, site 131", "r²SCAN": 0.24, "HISS": 0.06, "HSE06, relaxed": 0.1}, {"member": "cell 7, site 89", "r²SCAN": 0.35, "HSE06": 0.17, "HISS": 0.14}, {"member": "cell 8, site 115", "r²SCAN": -0.84, "HSE06": -0.96, "DD-PBE0": -0.95, "HISS": -0.96}, {"member": "cell 8, site 147", "r²SCAN": -0.36, "HSE06": -0.37, "HISS": -0.17}, {"member": "cell 8, site 72", "HSE06": -0.39, "DD-PBE0": -0.39, "HSE06, relaxed": -0.39}, {"member": "cell 8, site 95", "r²SCAN": -0.57, "HSE06": -0.62, "DD-PBE0": -0.6, "HSE06, relaxed": -0.62}]}, {"quantity": "the barrier of the lowest hop found at charge +1 (the proton moves to another O), in eV"}, {"quantity": "the barrier of the lowest hop found at charge −1 (H moves among the metals), in eV"}, {"quantity": "the barrier of the lowest hop found at charge −1 (from H on metal to a hydroxyl), in eV"}]}